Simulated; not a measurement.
{"material": "CoAl(110) on Zr-ended CaZrO₃(010) (orthorhombic perovskite structure)", "family": "metal films on oxides and halides", "design": {"metal": "CoAl(110)", "substrate": "CaZrO3(010):Zr"}, "interface": "CoAl(110) on Zr-ended CaZrO₃(010) (orthorhombic perovskite structure)", "metal_structure": "caesium chloride", "model": "A clean film on a clean face, at 0 K. It is strained to a common cell with at least six of its atoms to a layer, and never to a smaller one or a multiple of that, even where the two lattices match, so it usually meets the face at many different sites. The work of adhesion is the work to part them, or twice the metal's surface energy if that is less. The contact angle follows from it by the Young–Dupré equation.", "method": "r²SCAN+rVV10 with PAW at 450 eV, in the DFT code. The learned potential PET-MAD searched for the face's reconstruction and the film's placing, and DFT relaxed the lowest that it found, with the ceramic's lower half held and the film's outer layers rigid. There is no dipole correction. Each material's crystal and surface energy, and an insulator's band edges, were calculated once beforehand, and aren't among this design's timed runs.", "check_against_measurements": {"summary": "The work of adhesion was compared with published wetting, mostly read at second hand (Harding 1970, Ogino 1973, Li 1992, Gladkikh 2015, and others). Nearly all is of liquid drops, whose works were divided by 0.78, the median ratio of the liquids' measured tensions to the calculated surface energies. On 46 pairs, changes were 0.73 J/m² off, against 0.84 for predicting none, but changes of substrate alone were no better than predicting none, and Fe, Co and Ni on silica came out about 1 J/m² too low. So the least change is supported only for a change of metal. A single contact angle, fitted to all pairs, does better, at 0.60. Pairs that reacted in the laboratory were left out, though some are allowed here, such as Ti on MgO. The angle was not scored, and the height and the barrier are unchecked. Three pairs that were found later, on Y₂O₃ and BaTiO₃, were missed by 0.4 to 0.6 J/m², and leave those figures nearly as they are. Only 16 of the listed crystals were compared, so the rest are unchecked, as are films of Sb, Bi and compounds.", "properties": {"work of adhesion": {"bar": "missed, with an error in a change of 0.73 J/m² where at most 0.45 was allowed, and 73% of signs right where 80% were needed", "least_change_taken_as_resolved": "0.8 J/m²"}}, "failed": {"a work of adhesion's change between two substrates": "an error in a change of 0.68 J/m², against a bar of 0.45 and 0.60 for predicting no change"}}, "warnings": ["This face's ending names its highest atoms, or an ionic crystal's highest cation, which needn't make up its whole outer plane.", "The film is perfectly ordered, and none of its elements is let gather at a face. Its contact angle is only formal."], "work_of_adhesion_J_per_m2": 1.42, "work_to_part_J_per_m2": 1.42, "work_to_part_before_sides_relax_J_per_m2": 2.62, "work_to_part_by_PET_MAD_J_per_m2": 1.01, "given_back_as_sides_relax_J_per_m2": {"film": 0.26, "ceramic": 0.94}, "contact_angle_degrees": 118, "metal_surface_energy_J_per_m2": 2.67, "ceramic_surface_energy_mean_of_both_faces_J_per_m2": 1.48, "first_layer_above_highest_ceramic_atom_angstrom": 1.41, "first_layer_to_nearest_ceramic_atom": {"Al–Ca": {"least_angstrom": 4.25, "mean_angstrom": 4.75, "film_atoms": 6, "film_atoms_near_the_least": 1, "near_means_within_angstrom": 0.35}, "Al–O": {"least_angstrom": 1.88, "mean_angstrom": 2.57, "film_atoms": 6, "film_atoms_near_the_least": 3, "near_means_within_angstrom": 0.35}, "Al–Zr": {"least_angstrom": 2.9, "mean_angstrom": 3.03, "film_atoms": 6, "film_atoms_near_the_least": 6, "near_means_within_angstrom": 0.35}, "Co–Ca": {"least_angstrom": 4.57, "mean_angstrom": 4.91, "film_atoms": 6, "film_atoms_near_the_least": 3, "near_means_within_angstrom": 0.35}, "Co–O": {"least_angstrom": 2.11, "mean_angstrom": 2.7, "film_atoms": 6, "film_atoms_near_the_least": 3, "near_means_within_angstrom": 0.35}, "Co–Zr": {"least_angstrom": 2.67, "mean_angstrom": 3.1, "film_atoms": 6, "film_atoms_near_the_least": 4, "near_means_within_angstrom": 0.35}}, "in_the_top_angstrom_of_a_cell_of_the_bare_face": "4 O and 2 Zr", "area_angstrom2": 64.1, "film_principal_strains": [-0.0126, -0.0372], "angle_as_laid_between_film_shortest_in_plane_bond_and_face_shortest_repeat_degrees": 54.1, "k_mesh": [5, 2, 1], "electron_barrier_with_HSE06_edges_eV": 1.95, "ceramic_HSE06_gap_on_its_mesh_eV": 5.66, "barrier_range_over_the_middle_atoms_eV": 0.18, "barrier_definition": "The bulk's HSE06 conduction edge, lined up on the electrostatic potential at the slab's middle atoms, less the slab's r²SCAN+rVV10 Fermi level. The range is the span of those atoms' line-ups. That span is between single sites of a thin, relaxed slab, and isn't the mean's error. In 173 test designs the innermost atoms alone moved the mean by at most about 0.25 eV.", "bulk_HSE06_and_r2SCAN_edges_seconds_on_16_CPUs": 69, "crystals": ["CaZrO₃ is indexed in Pnma, with a = 5.755 Å, b = 7.991 Å, c = 5.565 Å, as DFT relaxed it. It started from the Crystallography Open Database's entry 1532747, which PET-MAD relaxed first.", "CoAl is indexed in Pm-3m, with a = 2.818 Å, as DFT relaxed it. It started from the Materials Project's entry mp-284, which PET-MAD relaxed first."], "structure_relaxed_by_PET_MAD": {"cell_angstrom": [[5.565, 0.0, 0.0], [0.0, 11.511, 0.0], [0.0, 0.0, 33.564]], "elements": ["Ca", "Ca", "Ca", "Ca", "O", "O", "O", "O", "O", "O", "O", "O", "Zr", "Zr", "Zr", "Zr", "O", "O", "O", "O", "Ca", "Ca", "Ca", "Ca", "O", "O", "O", "O", "O", "O", "O", "O", "Zr", "Zr", "Zr", "Zr", "O", "O", "O", "O", "Ca", "Ca", "Ca", "Ca", "O", "O", "O", "O", "O", "O", "O", "O", "Zr", "Zr", "Zr", "Zr", "O", "O", "O", "O", "Ca", "Ca", "Ca", "Ca", "O", "O", "O", "O", "O", "O", "O", "O", "Zr", "Zr", "Zr", "Zr", "O", "O", "O", "O", "Al", "Al", "Al", "Al", "Al", "Al", "Co", "Co", "Co", "Co", "Co", "Co", "Al", "Al", "Al", "Al", "Al", "Al", "Co", "Co", "Co", "Co", "Co", "Co", "Al", "Al", "Al", "Al", "Al", "Al", "Co", "Co", "Co", "Co", "Co", "Co", "Al", "Al", "Al", "Al", "Al", "Al", "Co", "Co", "Co", "Co", "Co", "Co"], "positions_angstrom": [[2.917, 0.357, 5.663], [2.917, 6.112, 5.663], [5.43, 3.235, 5.663], [5.43, 8.99, 5.663], [3.323, 2.582, 5.5], [3.323, 8.337, 5.5], [5.023, 5.46, 5.5], [5.023, 11.215, 5.5], [1.742, 4.65, 7.01], [1.742, 10.406, 7.01], [1.04, 1.773, 7.01], [1.04, 7.528, 7.01], [2.763, 2.894, 7.43], [2.763, 8.65, 7.43], [0.019, 0.017, 7.43], [0.019, 5.772, 7.43], [3.821, 1.076, 7.862], [3.821, 6.832, 7.862], [4.525, 3.954, 7.862], [4.525, 9.709, 7.862], [2.85, 5.451, 9.476], [2.85, 11.206, 9.476], [5.496, 2.574, 9.476], [5.496, 8.329, 9.476], [2.183, 3.121, 9.471], [2.183, 8.876, 9.471], [0.599, 0.243, 9.471], [0.599, 5.999, 9.471], [4.468, 4.028, 11.0], [4.468, 9.783, 11.0], [3.879, 1.15, 11.0], [3.879, 6.906, 11.0], [0.003, 11.509, 11.458], [0.003, 5.753, 11.458], [2.779, 2.876, 11.458], [2.779, 8.631, 11.458], [1.096, 1.729, 11.929], [1.096, 7.484, 11.929], [1.687, 4.607, 11.929], [1.687, 10.362, 11.929], [2.709, 0.287, 13.494], [2.718, 6.054, 13.44], [0.071, 3.179, 13.473], [0.068, 8.923, 13.456], [3.383, 2.628, 13.464], [3.377, 8.392, 13.493], [4.974, 5.535, 13.483], [4.968, 11.245, 13.485], [1.707, 4.631, 14.988], [1.68, 10.349, 15.092], [1.08, 1.739, 15.059], [1.103, 7.482, 15.004], [2.8, 2.903, 15.446], [2.776, 8.613, 15.482], [5.536, -0.002, 15.493], [5.587, 5.761, 15.472], [3.84, 1.139, 15.893], [3.923, 6.925, 15.955], [4.513, 4.018, 15.864], [4.424, 9.791, 15.976], [2.895, 5.544, 17.5], [2.786, 11.192, 17.47], [5.533, 2.54, 17.403], [5.442, 8.396, 17.513], [2.172, 3.236, 17.428], [2.158, 8.698, 17.56], [0.552, 0.209, 17.503], [0.655, 6.052, 17.537], [4.467, 4.124, 18.736], [4.202, 9.965, 18.992], [3.892, 1.289, 18.793], [4.091, 7.027, 19.007], [-0.158, 11.609, 19.542], [0.028, 5.558, 19.455], [2.807, 2.925, 19.353], [2.837, 8.578, 19.529], [0.999, 1.951, 19.658], [1.143, 7.376, 20.605], [1.936, 4.78, 19.838], [1.397, 10.21, 19.811], [6.473, 13.811, 21.526], [6.682, 10.122, 21.686], [6.621, 17.702, 22.078], [3.866, 13.876, 22.073], [3.868, 10.053, 22.046], [3.834, 17.729, 22.052], [5.194, 15.837, 22.094], [5.212, 11.928, 22.176], [5.299, 8.175, 22.092], [7.921, 15.741, 21.85], [8.034, 12.018, 22.171], [7.969, 8.164, 22.109], [6.61, 15.769, 24.004], [6.614, 11.958, 24.062], [6.602, 8.128, 24.082], [3.803, 15.785, 24.021], [3.823, 11.956, 24.101], [3.841, 8.124, 24.047], [5.226, 13.877, 24.093], [5.232, 10.033, 24.091], [5.22, 17.704, 24.104], [7.981, 13.888, 24.066], [7.993, 10.026, 24.064], [7.995, 17.711, 24.078], [6.61, 13.871, 26.072], [6.61, 10.034, 26.072], [6.61, 17.708, 26.072], [3.827, 13.871, 26.072], [3.827, 10.034, 26.072], [3.827, 17.708, 26.072], [5.218, 15.789, 26.072], [5.218, 11.952, 26.072], [5.218, 8.116, 26.072], [8.001, 15.789, 26.072], [8.001, 11.952, 26.072], [8.001, 8.116, 26.072], [6.61, 15.789, 28.064], [6.61, 11.952, 28.064], [6.61, 8.116, 28.064], [3.827, 15.789, 28.064], [3.827, 11.952, 28.064], [3.827, 8.116, 28.064], [5.218, 13.871, 28.064], [5.218, 10.034, 28.064], [5.218, 17.708, 28.064], [8.001, 13.871, 28.064], [8.001, 10.034, 28.064], [8.001, 17.708, 28.064]]}, "structure_relaxed_by_DFT": {"cell_angstrom": [[5.565, 0.0, 0.0], [0.0, 11.511, 0.0], [0.0, 0.0, 33.564]], "elements": ["Ca", "Ca", "Ca", "Ca", "O", "O", "O", "O", "O", "O", "O", "O", "Zr", "Zr", "Zr", "Zr", "O", "O", "O", "O", "Ca", "Ca", "Ca", "Ca", "O", "O", "O", "O", "O", "O", "O", "O", "Zr", "Zr", "Zr", "Zr", "O", "O", "O", "O", "Ca", "Ca", "Ca", "Ca", "O", "O", "O", "O", "O", "O", "O", "O", "Zr", "Zr", "Zr", "Zr", "O", "O", "O", "O", "Ca", "Ca", "Ca", "Ca", "O", "O", "O", "O", "O", "O", "O", "O", "Zr", "Zr", "Zr", "Zr", "O", "O", "O", "O", "Al", "Al", "Al", "Al", "Al", "Al", "Co", "Co", "Co", "Co", "Co", "Co", "Al", "Al", "Al", "Al", "Al", "Al", "Co", "Co", "Co", "Co", "Co", "Co", "Al", "Al", "Al", "Al", "Al", "Al", "Co", "Co", "Co", "Co", "Co", "Co", "Al", "Al", "Al", "Al", "Al", "Al", "Co", "Co", "Co", "Co", "Co", "Co"], "positions_angstrom": [[2.917, 0.357, 5.663], [2.917, 6.112, 5.663], [5.43, 3.235, 5.663], [5.43, 8.99, 5.663], [3.323, 2.582, 5.5], [3.323, 8.337, 5.5], [5.023, 5.46, 5.5], [5.023, 11.215, 5.5], [1.742, 4.65, 7.01], [1.742, 10.406, 7.01], [1.04, 1.773, 7.01], [1.04, 7.528, 7.01], [2.763, 2.894, 7.43], [2.763, 8.65, 7.43], [0.019, 0.017, 7.43], [0.019, 5.772, 7.43], [3.821, 1.076, 7.862], [3.821, 6.832, 7.862], [4.525, 3.954, 7.862], [4.525, 9.709, 7.862], [2.85, 5.451, 9.476], [2.85, 11.206, 9.476], [5.496, 2.574, 9.476], [5.496, 8.329, 9.476], [2.183, 3.121, 9.471], [2.183, 8.876, 9.471], [0.599, 0.243, 9.471], [0.599, 5.999, 9.471], [4.468, 4.028, 11.0], [4.468, 9.783, 11.0], [3.879, 1.15, 11.0], [3.879, 6.906, 11.0], [0.003, 11.509, 11.458], [0.003, 5.753, 11.458], [2.779, 2.876, 11.458], [2.779, 8.631, 11.458], [1.096, 1.729, 11.929], [1.096, 7.484, 11.929], [1.687, 4.607, 11.929], [1.687, 10.362, 11.929], [2.709, 0.292, 13.488], [2.715, 6.057, 13.43], [0.079, 3.187, 13.47], [0.077, 8.924, 13.446], [3.389, 2.636, 13.456], [3.386, 8.396, 13.484], [4.975, 5.542, 13.478], [4.97, 11.247, 13.476], [1.71, 4.63, 14.973], [1.685, 10.349, 15.074], [1.083, 1.742, 15.05], [1.117, 7.476, 14.971], [2.806, 2.905, 15.43], [2.78, 8.607, 15.465], [5.54, -0.006, 15.474], [5.598, 5.766, 15.46], [3.847, 1.138, 15.867], [3.938, 6.932, 15.955], [4.516, 4.022, 15.855], [4.424, 9.794, 15.972], [2.919, 5.532, 17.487], [2.797, 11.181, 17.428], [5.545, 2.533, 17.372], [5.431, 8.403, 17.518], [2.175, 3.234, 17.411], [2.149, 8.689, 17.531], [0.571, 0.203, 17.481], [0.679, 6.061, 17.519], [4.489, 4.108, 18.716], [4.173, 9.95, 18.986], [3.9, 1.271, 18.737], [4.088, 7.005, 19.017], [-0.153, 11.602, 19.492], [0.059, 5.553, 19.416], [2.836, 2.909, 19.314], [2.81, 8.562, 19.483], [1.029, 1.927, 19.665], [1.144, 7.333, 20.578], [1.948, 4.75, 19.808], [1.338, 10.145, 19.791], [6.465, 13.796, 21.519], [6.686, 10.151, 21.662], [6.608, 17.692, 22.072], [3.863, 13.889, 22.083], [3.856, 10.049, 22.039], [3.84, 17.734, 22.045], [5.192, 15.836, 22.085], [5.188, 11.93, 22.157], [5.319, 8.191, 22.081], [7.916, 15.745, 21.832], [8.041, 12.022, 22.177], [7.934, 8.164, 22.088], [6.601, 15.774, 23.996], [6.603, 11.96, 24.041], [6.599, 8.127, 24.082], [3.805, 15.789, 24.015], [3.82, 11.96, 24.098], [3.833, 8.127, 24.027], [5.222, 13.882, 24.084], [5.224, 10.028, 24.077], [5.214, 17.712, 24.094], [7.971, 13.894, 24.051], [7.985, 10.031, 24.046], [7.992, 17.706, 24.055], [6.604, 13.874, 26.067], [6.604, 10.037, 26.067], [6.604, 17.71, 26.067], [3.821, 13.874, 26.067], [3.821, 10.037, 26.067], [3.821, 17.71, 26.067], [5.212, 15.792, 26.067], [5.212, 11.955, 26.067], [5.212, 8.118, 26.067], [7.995, 15.792, 26.067], [7.995, 11.955, 26.067], [7.995, 8.118, 26.067], [6.604, 15.792, 28.06], [6.604, 11.955, 28.06], [6.604, 8.118, 28.06], [3.821, 15.792, 28.06], [3.821, 11.955, 28.06], [3.821, 8.118, 28.06], [5.212, 13.874, 28.06], [5.212, 10.037, 28.06], [5.212, 17.71, 28.06], [7.995, 13.874, 28.06], [7.995, 10.037, 28.06], [7.995, 17.71, 28.06]]}, "notes_on_the_results": {"warnings": ["The ceramic's top, from which the height is taken, is at its highest O, and 0.75 Å above the bare face's. Of the atoms in its outer 1 Å, 1 of 8 O has risen by 0.75 Å, 2 of 4 Zr have risen by 0.11 to 0.12 Å and 3 of 8 O have sunk by 0.16 to 0.30 Å. The rest have kept their heights within 0.1 Å."]}, "run_times": ["search of a film's placings with PET-MAD (128 atoms): 89 s on 16 vCPUs (AMD EPYC).", "r²SCAN+rVV10 relaxation of a slab, 5 runs (48 to 128 atoms): 47 to 533 s each on 16 vCPUs (AMD EPYC, Intel Xeon).", "r²SCAN+rVV10 levels of a slab (128 atoms): 73 s on 16 vCPUs (AMD EPYC)."]}